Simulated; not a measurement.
{"formula": "CrMn", "space_group": "Pm-3m", "property": "plasma frequency and Fermi velocity", "method": {"name": "r²SCAN", "program": "The DFT code and BoltzTraP2 26.3.1", "known_error": "In our tests on 28 metals, its plasma frequencies missed the measured ones by 13% in the median and were mostly too high, most of all in the magnets Fe and FeSn, at 1.7 and 2.6 times the measured."}, "notes": ["BoltzTraP2 interpolated the bands from 1452 irreducible k-points. The sums over the Fermi surface are at 300 K, without spin–orbit coupling. The plasma frequency is Drude's, unscreened. All electrons are taken to have one mean free path λ, which isn't calculated. Correlations that make electrons heavier are left out.", "These are the figures of the magnetic order that is given, and can change much with that order.", "The remaining notes are on the crystal's structure and ground state.", "r²SCAN puts the magnetic metals Cr, Fe and Co too low in energy beside many of their compounds, so one that has been made can seem unstable, most of all where that element is among its competing phases.", "r²SCAN can give a metal moments that are too large, or that the real one lacks, and can choose the wrong order.", "r²SCAN's large moments on Cr or Mn made several metals' volumes over 5% too large in our tests."], "caution": "The crystal's structure or ground state is in some doubt; see the notes after the results.", "structure": {"cell": {"a": 3.044}, "sites": [["Cr", "1a", 0, 0, 0], ["Mn", "1b", 0.5, 0.5, 0.5]], "relaxed_in": "r²SCAN", "starting_structure": "a calculated one from the Alexandria database"}, "values": {"plasma_frequency_eV": 5.21, "rms_fermi_velocity_1e5_m_per_s": 4.7, "resistivity_times_mean_free_path_1e-16_ohm_m2": 9.4, "spin_polarisation_of_current_percent": 61}, "ground_state": {"method": "r²SCAN", "program": "dft", "energy_above_hull_meV_per_atom": 23, "magnetic_order": "ferrimagnetic"}, "notes_on_the_results": {"notes": ["The mean plasma frequency is 4.67 eV for the majority spin and 2.29 eV for the minority spin, which add in squares. In these sums the two spins have 0.33 and 0.34 states per eV and atom, with root-mean-square velocities of 6.02 and 2.90 × 10⁵ m/s. With one relaxation time, the current's spin polarisation is 61%, in favour of the majority spin.", "The remaining notes are on the crystal's structure and ground state.", "The crystal's relaxation moved far from the starting structure.", "The crystal's relaxation began in space group P2_1/m with 4 atoms in the primitive cell, and ended within 0.03 Å of the higher symmetry of space group Pm-3m."]}, "run_times": {"this_property": ["r²SCAN single point with band energies, 4 runs (2 atoms, 7,260 k-points, spin-polarised): from 28 s (bands at 320 k-points) to 36 s (bands at 576 k-points) on 4 vCPUs (Intel Xeon), summing to 2.1 min.", "r²SCAN single point with band energies (2 atoms, 7,260 k-points, bands at 1,452 k-points, spin-polarised): 12 s on 16 vCPUs (Intel Xeon).", "BoltzTraP2, band interpolation and Boltzmann transport, 3 runs (2 atoms, 4 bands): from 12 s (576 irreducible k-points) to 27 s (1,452 irreducible k-points) on 4 vCPUs (AMD EPYC), summing to 52 s.", "Together these used 15 vCPU-minutes."]}}